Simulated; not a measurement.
{"formula": "Rh2Pd2Pt3", "space_group": "C2/m", "property": "magnetocrystalline anisotropy and orbital moments", "method": {"name": "r²SCAN with spin–orbit coupling, in the projected form, by second variation, summed by tetrahedra, without the spins' canting", "program": "dft", "known_error": "On 20 ferromagnetic metals in our tests, given their measured structures and orders, it had the measured easy direction for 16 and the anisotropy constant within a factor of two for 10, but another order can reverse its sign. r²SCAN has no unique form for spins that can tilt. On 60 random magnets with small cells, in the DFT code but with smearing, older PAW data and coarser k-meshes, the spin–orbit part in its multicollinear form, which we trust less, differed from the projected form's by a median of 21%, and had the other sign for 6."}, "notes": ["The anisotropy field is 2K/M, the magnetic hardness is √(K/μ₀M²), and the bound on the energy product is for a coercivity as large as that field.", "With so heavy an element, second variation can be a third off a self-consistent result.", "The anisotropy is for 0 K, and includes the dipolar energy. We haven't tested the orbital moments against measurements.", "An element's sites are numbered as they come in the structure.", "The remaining notes are on the crystal's structure and ground state.", "The magnetic orders were compared without spin–orbit coupling, which is strong on Rh, and can change which is lowest.", "r²SCAN can give a metal moments that are too large, or that the real one lacks, and can choose the wrong order."], "structure": {"cell": {"a": 8.756, "b": 3.874, "c": 6.175, "beta": 98.06}, "sites": [["Rh", "4i", 0.1435, 0, 0.4331], ["Pd", "4i", 0.2877, 0, 0.8549], ["Pt", "2a", 0, 0, 0], ["Pt", "4i", 0.4282, 0, 0.2904]], "relaxed_in": "r²SCAN", "starting_structure": "a calculated one from the Alexandria database"}, "values": {"anisotropy_constant_MJ_per_m3": 1.14, "anisotropy_energy_meV_per_magnetic_atom": 0.37, "easy_axis": "[3 0 −4]", "hard_axis": "[0.68 0 1]", "direction_is_clear_of_the_k_point_error": true, "anisotropy_field_T": 6.9, "magnetic_hardness_parameter": 2.88, "bound_on_the_energy_product_kJ_per_m3": 35, "spin_magnetisation_T": 0.42, "orbital_moments_μB": {"spins along [3 0 −4]": {"Rh": 0.035, "Pd": 0.017, "Pt1": 0.124, "Pt2": 0.098}, "spins along b": {"Rh": 0.06, "Pd": 0.007, "Pt1": 0.101, "Pt2": 0.099}}}, "ground_state": {"method": "r²SCAN", "program": "dft", "energy_above_hull_meV_per_atom": 25, "magnetic_order": "ferromagnetic"}, "notes_on_the_results": {"notes": ["Spin–orbit coupling is added to the collinear state by second variation. In r²SCAN the spin moments within atomic spheres are Rh 0.97, Pd 0.38, Pt1 0.36, Pt2 0.39 μB. The magnetic atoms are taken to be those of Rh.", "The easiest direction is [3 0 −4]. Spins along b cost 0.370 meV per magnetic atom more, and along [0.68 0 1], the hardest, 1.781. The barrier between the first two is K = 1.14 MJ/m³, to within about 0.17 from the k-points and how they are summed.", "In meV per magnetic atom, the energy along b less that along [3 0 −4] is made of +0.375 from spin–orbit coupling in second variation with smearing, −0.004 from removing the smearing and −0.001 from the dipolar fields between the atoms (without a sample's shape). Half the change in each element's spin–orbit energy is Rh +0.056, Pd +0.168, Pt +0.007. That splits what two elements cause together equally between them, and would add up to the first part if second order were exact. Here the shares add up to +0.231, which is far from it, so they are at best a rough guide to which element causes the anisotropy.", "Orbital moments are means over a site's atoms, projected on orthogonalised (Löwdin) atomic orbitals, in second variation, and positive where parallel to the atom's spin.", "The dipolar part is summed over the spin density of the run without spin–orbit coupling. It leaves out each atom's field on itself, taking an atom to be all the points that lie nearest to it.", "In its projected form, r²SCAN sees the spin density only along the direction that is being tested, so a tilt of the spins away from that direction has no exchange field. Symmetry lets the spins cant when they lie along some of these directions. The projected form leaves out the energy of that canting, which can exceed the whole anisotropy, and reverse its sign.", "The finest k-mesh has 10,800 points. The directions' energies are summed on it by tetrahedra, which have no smearing but converge more slowly with the k-mesh. The density, the spin and orbital moments and the elements' shares have a Gaussian smearing of 0.1 eV. The PAW data and the cutoff, of 627 eV, are the defaults of the DFT code."]}, "run_times": {"this_property": ["r²SCAN single point (7 atoms, 400 k-points, spin-polarised): 97 s on 4 vCPUs (Intel Xeon).", "NumPy and SciPy, dipolar sum over the spin density: 7 s on 4 vCPUs (Intel Xeon).", "r²SCAN single point with force-theorem magnetic anisotropy, continued from the converged state, 2 runs (7 atoms, 400 k-points, spin-polarised): 13 min (3,200-point k-mesh for the non-self-consistent bands) and 35 min (10,800-point k-mesh for the non-self-consistent bands) on 4 vCPUs (Intel Xeon).", "Together these used 3.3 vCPU-hours."]}}